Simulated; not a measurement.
{"formula": "K3Ac2InS6", "space_group": "C2/m", "property": "relaxed structure and formation energy", "method": {"name": "r²SCAN+rVV10", "program": "dft", "known_error": "On compounds with a large volume per atom in our tests, it missed measured formation enthalpies by 0.06 eV per atom and volumes by 1.7% on average."}, "notes": ["A learned potential took the relaxation's first steps, and DFT finished it. No distortion of lower symmetry was looked for, except any that an order of spins or orbitals brings, so the crystal may be unstable against one.", "The values with spin–orbit coupling rest on a further run, with no atom moved. All the others leave it out.", "The hull is built from a list of measured and predicted phases of these elements, in the same method. Most of those were relaxed by a learned potential and then loosely by DFT, which in a few left the potential's cell as it was.", "A label such as K1 counts that element's sites, in the structure's order.", "The formation energy is relative to bcc K, fcc In, fcc Ac and orthorhombic S₈.", "Our list of phases has no other structure of this formula, so none was compared.", "Actinium has no stable isotope, so this crystal is radioactive.", "The gap in r²SCAN+rVV10 is typically 20 to 30% too narrow, by our tests."], "structure": {"cell": {"a": 7.322, "b": 12.692, "c": 7.745, "beta": 108.45}, "sites": [["K", "2a", 0, 0, 0], ["K", "4g", 0, 0.3329, 0], ["In", "2d", 0, 0.5, 0.5], ["Ac", "4h", 0, 0.1667, 0.5], ["S", "4i", 0.2651, 0, 0.7103], ["S", "8j", 0.2245, 0.3463, 0.7127]], "relaxed_in": "r²SCAN+rVV10", "before_relaxation": {"source": "a calculated one from the Alexandria database", "space_group": "C2/m", "cell": {"a": 7.377, "b": 12.793, "c": 7.869, "beta": 108.26}, "sites": [["K", "2a", 0, 0, 0], ["K", "4g", 0, 0.3346, 0], ["In", "2d", 0, 0.5, 0.5], ["Ac", "4h", 0, 0.167, 0.5], ["S", "4i", 0.2616, 0, 0.7066], ["S", "8j", 0.2251, 0.345, 0.7101]]}}, "values": {"formation_energy_eV_per_atom": -1.789, "energy_above_hull_meV_per_atom": 60, "cohesive_energy_eV_per_atom": 4.42, "band_gap_eV": 2.42, "gap_is_direct": true, "least_direct_gap_eV": 2.42, "density_g_per_cm3": 4.27, "volume_Å3_per_atom": 28.45, "magnetic_order": "none", "formation_energy_with_spin_orbit_eV_per_atom": -1.787, "band_gap_with_spin_orbit_eV": 2.34, "least_direct_gap_with_spin_orbit_eV": 2.34, "dimensions_of_bonding": 3, "is_polar": false, "nearest_neighbours_Å": {"In–S": 2.72, "Ac–S": 2.98, "K–S": 3.16}, "neighbours": {"K1": "6 S (4 at 3.16 and 2 at 3.40 Å) [KS₆ octahedron, angles 76 to 104°]", "K2": "6 S (2 at 3.16, 2 at 3.17 and 2 at 3.37 Å) [KS₆ octahedron, angles 76 to 100°]", "In": "6 S (2 at 2.72 and 4 at 2.74 Å) [InS₆ octahedron]", "Ac": "6 S (4 at 2.98 and 2 at 2.99 Å) [AcS₆ octahedron, angles 80 to 96°]", "S1": "1 In at 2.72 Å, 2 Ac at 2.98 Å and 3 K (2 at 3.17 and 1 at 3.40 Å)", "S2": "1 In at 2.74 Å, 2 Ac at 2.98 and 2.99 Å and 3 K (2 at 3.16 and 1 at 3.37 Å)"}, "lowest_mixture_of_other_formulas": [{"formula": "KAcS2", "space_group": "R-3m", "share_of_atoms": 0.667, "formation_energy_eV_per_atom": -2.193, "structure_is_by_analogy": true}, {"formula": "KInS2", "space_group": "C2/c", "share_of_atoms": 0.333, "formation_energy_eV_per_atom": -1.162, "structure_is_from": "the Materials Project"}], "energy_above_that_mixture_meV_per_atom": 60}, "notes_on_the_results": {"notes": ["Through its 6 S, In shares edges with 6 Ac. Through its 6 S, Ac shares edges with 3 In and 3 Ac. That count leaves out K.", "No moments survive from a start with parallel spins.", "The band gap is direct, at Γ."]}, "run_times": {"relaxation_and_ground_state": ["The learned potential PET-MAD, first guess at the structure, which DFT may not use (12 atoms): 14 s on 4 vCPUs (Intel Xeon).", "r²SCAN+rVV10 single point, 2 runs (12 atoms, 3×3×3 k-mesh): 26 s and 73 s (spin-polarised) on 4 vCPUs (Intel Xeon).", "r²SCAN+rVV10 single point (12 atoms, 5×5×5 k-mesh): 13 s on 16 vCPUs (Intel Xeon).", "r²SCAN+rVV10 relaxation (12 atoms, 3×3×3 k-mesh, 5 steps): 52 s on 16 vCPUs (Intel Xeon).", "r²SCAN+rVV10 single point with band energies (12 atoms, 30 k-points, bands at 76 k-points): 17 s on 16 vCPUs (Intel Xeon).", "r²SCAN+rVV10 single point with band energies (12 atoms, 30 k-points, bands at 5 k-points): 34 s on 4 vCPUs (Intel Xeon).", "r²SCAN+rVV10+SOC single point with band energies (12 atoms, 3×3×3 k-mesh, bands at 10 k-points): 58 s on 16 vCPUs (Intel Xeon).", "Together these used 47 vCPU-minutes."]}}